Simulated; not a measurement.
{"material": "amorphous C₃₁N₂₈Si₂₄H₁₇ at 2.571 g/cm³", "nominal_atomic_percent": {"C": 31.0, "H": 17.0, "N": 28.0, "Si": 24.0}, "how_its_cells_were_made": "Learned potentials (NEPs) cooled 6 melts of about 113 atoms (starting temperature 4000 K) at 8.8 K/ps, at the stated density. Of several coolings of each, the amorphous one of lowest energy was annealed by the learned potential PET-MAD. The amorphous ones were 6 from NEP89. VASP, in r²SCAN+rVV10 without spin, then relaxed each glass's atoms at 0 K. Springs hindered gas molecules from forming while it was hot. The density is an input. So fast a quench leaves far more dangling bonds than a real film has, and the composition may really crystallise or unmix.", "cell": "Number 4 of 6. One cell's values scatter about the glass's.", "atoms_in_the_cell": {"C": 35, "H": 19, "N": 31, "Si": 27}, "structure": {"method": "A learned potential's quench, last relaxed in r²SCAN+rVV10 by our DFT code.", "cubic_cell_side_angstrom": 10.177, "positions_angstrom": {"C": [[2.68, 8.49, 1.15], [3.39, 5.63, 7.43], [7.09, 5.91, 5.08], [4.78, 4.94, 7.08], [4.53, 6.46, 9.59], [6.32, 7.71, 0.28], [2.68, 0.71, 9.47], [7.76, 4.76, 1.81], [7.81, 6.78, 8.66], [9.23, 2.16, 5.08], [7.05, 6.36, 7.46], [4.7, 1.66, 0.12], [7.9, 2.23, 4.47], [2.67, 1.35, 1.79], [4.84, 4.62, 5.56], [5.76, 5.18, 3.31], [7.14, 5.27, 2.89], [8.28, 2.83, 9.64], [5.98, 1.74, 0.69], [5.89, 5.68, 7.81], [0.06, 2.31, 4.18], [4.86, 7.56, 0.27], [4.62, 4.79, 2.44], [5.78, 5.34, 4.69], [7.57, 6.64, 6.21], [9.26, 1.83, 6.49], [3.34, 5.81, 9.02], [5.77, 5.72, 9.3], [3.44, 1.24, 0.49], [7.89, 5.71, 4.0], [4.12, 8.41, 1.07], [3.33, 6.94, 6.71], [9.09, 7.23, 8.77], [2.86, 7.32, 5.43], [6.83, 6.69, 9.71]], "H": [[8.48, 4.18, 8.17], [4.71, 9.09, 1.68], [7.25, 4.43, 0.92], [2.43, 6.31, 9.32], [3.76, 4.45, 3.01], [3.31, 4.78, 9.42], [8.94, 5.9, 4.01], [5.81, 4.73, 9.79], [8.64, 2.72, 0.48], [4.7, 3.98, 7.62], [5.38, 7.5, 3.44], [9.21, 2.66, 7.19], [4.9, 3.99, 1.75], [3.43, 0.54, 8.69], [2.21, 7.51, 1.27], [4.73, 1.75, 9.2], [3.83, 4.76, 5.16], [4.28, 5.63, 1.83], [9.15, 3.67, 2.68]], "N": [[1.89, 0.2, 6.59], [9.12, 9.43, 6.82], [9.12, 4.41, 1.98], [5.48, 8.13, 4.24], [6.66, 0.73, 7.93], [4.33, 9.32, 6.46], [0.71, 5.31, 7.99], [10.12, 1.58, 1.28], [0.12, 1.07, 8.72], [7.93, 1.74, 3.17], [6.74, 10.15, 5.54], [7.01, 2.76, 5.23], [0.53, 6.76, 3.27], [0.25, 7.23, 6.01], [5.17, 1.89, 3.54], [8.47, 8.46, 4.29], [2.02, 2.82, 7.31], [2.76, 2.37, 4.59], [3.24, 9.85, 3.74], [1.47, 4.78, 5.27], [1.42, 4.01, 2.54], [8.8, 3.93, 9.1], [1.3, 3.36, 9.97], [0.36, 9.74, 3.03], [8.08, 0.05, 0.08], [6.73, 9.76, 2.52], [0.35, 9.08, 0.19], [0.41, 6.02, 0.53], [8.72, 7.93, 1.63], [4.54, 1.77, 6.33], [1.67, 8.24, 8.23]], "Si": [[1.54, 2.07, 8.82], [7.13, 1.31, 9.52], [5.47, 0.37, 6.67], [1.88, 4.53, 6.98], [1.28, 6.49, 4.85], [0.2, 0.44, 7.08], [2.05, 9.77, 2.44], [0.37, 5.38, 2.15], [1.48, 3.43, 4.19], [6.87, 9.12, 4.15], [9.72, 7.55, 0.27], [7.41, 8.98, 1.13], [1.33, 2.66, 1.39], [4.01, 8.73, 4.83], [2.8, 1.69, 6.2], [3.56, 1.37, 3.41], [5.33, 2.78, 5.1], [0.25, 4.7, 9.54], [6.39, 1.31, 2.43], [9.74, 0.4, 0.02], [1.91, 9.14, 9.72], [8.87, 7.96, 5.9], [0.42, 7.04, 7.73], [9.65, 1.17, 2.87], [9.64, 8.23, 3.06], [2.76, 8.75, 6.94], [7.91, 0.49, 6.71]]}}, "density": {"method": "It's an input.", "g_per_cm3": 2.57}, "pressure": {"method": "The static pressure at that density, in r²SCAN+rVV10 by our DFT code.", "known_error": "It was within 1.5 GPa of VASP's in 19 films. It depends on the quench, and isn't a prediction of a deposited film's stress.", "gpa": 0.6}, "thermal_conductivity": {"method": "Calculated by the harmonic theory of Allen and Feldman, in r²SCAN+rVV10 without spin, by our plane-wave PAW DFT code. That relaxed the cell's atoms again at its volume, to 0.003 eV/Å, and found its force constants by perturbation theory, at 500 eV and the k-point (¼, ¼, ¼). They were interpolated to 4×4×4 wavevectors. The long-ranged forces of the Born charges are left out in this cell, where the filled and empty levels at that k-point, which may be a defect's, lie within 0.5 eV, and the levels there are smeared by 0.05 eV. A mode's diffusivity sums its couplings to the others by the heat flux, and we gave that sum's delta function a Gaussian's standard deviation of 2.1 meV, which is four spacings of the lower half of the modes. The modes have Bose–Einstein statistics, and the structure is frozen at every temperature. Anharmonicity, the long free paths of sound waves, any electrons' heat and a film's interfaces are left out.", "known_error": "It failed its check, and can read far too low. For 17 films of silicon nitride, silicon and carbon at room temperature, it gave a median 0.7 of the measured value, and 0.4 to 1.0 for eight in ten. It told them apart no better than one constant does. Hydrogenated silicon came out at a third of the measured value, and a bulk diamond-like carbon at under a tenth. Three carbon films read 0.8 to 1.5 at room temperature, and 0.4 to 0.9 at 100 K.", "cautions": ["Some of these results are doubtful; see the notes after them."], "at_300_k_w_per_m_k": 1.2, "along_x_y_and_z_at_300_k_w_per_m_k": [1.34, 0.971, 1.31], "by_temperature_w_per_m_k": {"100 K": 0.439, "150 K": 0.717, "200 K": 0.931, "250 K": 1.09, "300 K": 1.2, "400 K": 1.36, "500 K": 1.44, "600 K": 1.5}, "notes_on_the_results": {"cautions": ["In this cell, halving or doubling the Gaussian changes the value at 100 K by 17%."]}}, "run_times": ["r²SCAN+rVV10 relaxation, perturbation theory and Allen–Feldman sums in our DFT code (112 atoms): 543 s on 16 vCPUs (AMD EPYC)."]}